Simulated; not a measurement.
{"property": "core-level binding energies and their shifts (XPS)", "surface": "bare Cu(111)", "species": "SiH3(NiPr2) ((diisopropylamino)silane), after a reaction on the surface. It is split into C6H16NSi (bonded to the surface's Cu) and H (bonded to the surface's Cu). Within the adsorbate 1 Si–H bond opened.", "structure_from": "r²SCAN+rVV10 in our DFT code relaxed it, after a search with a learned potential. That search was for the whole adsorbate and met this product on the way, so other products may lie lower, and the barrier to it wasn't calculated. In that functional it lies at -1.66 eV from the clean slab and the free adsorbate.", "series": ["Core levels of the products of the adsorption of the monoaminosilanes on bare Cu(111), changing the amino group", "Core levels of the products of the adsorption of SiH3(NiPr2) on the close-packed faces of bare metals, changing the metal", "Core levels of the products of the adsorption of SiH3(NiPr2) on the metals, nitrides and oxides that meet in selective deposition, changing the surface"], "slab": "The slab was cut from the bulk crystal, with 4 atomic layers. The lowest 2 are held at the bulk's places. Here its cell has 64 Cu, Si, 17 H, 6 C and N in all, on 0.88 nm², which makes 1.14 of the added species per nm².", "definition": "A binding energy is the energy that takes one electron out of that atom's core shell, with the other electrons relaxed and the nuclei held, as in the main line of an X-ray photoelectron spectrum (XPS). It counts from the Fermi level. For a shift from a gas, the clean face's work function is added. A shift is this line less the other, so that a positive one is a higher binding energy. Its initial-state part is the change in the depth of the shell's Kohn–Sham level without a hole, and its final-state part is the rest, which is negative where the hole is better screened. Satellites, multiplets and vibrations are left out.", "method": "Plane-wave PAW DFT in VASP 6.6.1, in r²SCAN, RPBE and PBEsol, all on that one structure, with a cutoff of 450 eV, real-space projectors, Gaussian smearing of 0.15 eV, a shifted 4×4 mesh, and the Coulomb kernel cut off across the vacuum. The PAW files are Cu, Si_GW, H, C and N_GW. Each energy is the difference of two self-consistent total energies, with and without the hole (ΔSCF). The hole is spherical and has no spin, and the rest of the core is frozen. The runs have no spin. The electron goes to the Fermi level. Our own classical correction, for a charge and its mirror image with the calculated dipole, takes out the repulsion of the hole's periodic images. Charges are Bader's, from critic2, and count the hole's own. They're only a rough guide to a shift, since a hole makes its atom's basin swell, and the border between two atoms of one element moves easily. So a species' gain of Bader electrons overstates what the hole draws from the slab, most of all where its atom is bonded to the surface. A bond here is a distance within about 0.4 Å of the sum of two covalent radii. For H that is 0.3 Å, so a line's fragment may be named without an H that bridges to the surface.", "scale": "The calculation gives only differences, so each functional is made to match one measured line of each element, which no shift depends on: Si 2p3/2 at 107.1 eV in SiH4 gas (our estimate from the 107.3 eV that Ozaki et al., 2016 give for Si 2p, which we take for the doublet's centre); N 1s at 405.52 eV in NH3 gas (as given by Jana and Herbert, 2023); C 1s at 290.84 eV in CH4 gas (as given by Wang and Chong, 2025); Cu 2p3/2 at 932.7 eV from the Fermi level in copper (as given by the X-Ray Data Booklet).", "known_errors": "Our lab check was on faces of metals, clean and with atoms or small molecules. r²SCAN missed 19 measured shifts of the substrate's own top atoms by 0.07 eV on average, or 20% of their mean size (RPBE by 0.06 eV and PBEsol by 0.06 eV), and by 0.1 at most, and had the right sign in 15 of the 15 of 0.2 eV or more. It missed 34 binding energies by 0.20 eV on average, or 0.05% (RPBE by 0.26 eV and PBEsol by 0.27 eV), and by 0.7 at most. In a change of those from one species or surface to another it missed by 0.29 eV, or 23% of the changes' mean size. That met our own marks. It had no case like this one, with such a species on this sort of substrate, so these values' errors may be larger. On the molecules by which we chose the PAW files, r²SCAN's shifts differed on average from those of all-electron PySCF, whose whole core relaxes, by 0.18 eV for Si (7%; 6 molecules; 0.11 eV in the final-state part alone), 0.04 eV for N (1%; 8 molecules; 0.02 eV in the final-state part alone), 0.05 eV for C (1%; 10 molecules; 0.03 eV in the final-state part alone) and 0.09 eV for Cu (16%; 3 molecules; 0.10 eV in the final-state part alone). In tests on Al, Cu or Ru, a line moved by 0.02 eV on average and 0.07 at most with the holes twice as far apart, at the same coverage (6 holes, in PBEsol); by 0.01 eV on average and 0.02 at most with a finer k-mesh (6 holes, in PBEsol); by 0.04 eV on average and 0.14 at most with a cutoff of 600 eV and exact projectors (6 holes, in r²SCAN). At the top of a tall species the holes' distance moved one by 0.11 eV. No thicker slab of a metal was tested. No shift of a surface species from a free molecule was checked against measurements, and such a one also has the error of the face's vacuum level. The lines are for this coverage, and include the field of the species in the other cells. In three PBEsol tests outside metals, a quarter of the coverage moved a line by 0.14 to 0.37 eV, or 14 to 27% of the species' change to the vacuum level. A line also depends on its structure: bonds 0.02 Å shorter moved one molecule's Hf 4f by 0.22 eV.", "substrate": {"about": "Its own lines are of a hole in a supercell of 64 atoms of the bulk crystal, at the slab's calculated lattice. The scales' crystals have lattices of their own, so even a pure metal's line can differ a little from the one that sets its scale.", "binding_energy_eV": {"Cu 2p3/2": {"r²SCAN": 932.8, "RPBE": 932.81, "PBEsol": 932.81}}, "clean_face's_work_function_eV": {"r²SCAN": 4.85, "RPBE": 4.61, "PBEsol": 4.92}, "work_function_with_the_species_in_r²SCAN_eV": 3.82}, "lines": [{"line": "Si 2p3/2", "atom": "Si1", "which_is": "Si in C6H16NSi, bonded to 2 H and N, and to 3 Cu of the surface", "atoms_like_it_with_itself": 1, "bond_lengths_ang": {"H": [1.49, 1.62], "N": [1.72], "surface Cu": [2.33, 2.36, 2.57]}, "height_over_the_clean_face's_outermost_heavy_atom_ang": 1.9, "binding_energy_eV": {"r²SCAN": 100.02, "RPBE": 100.06, "PBEsol": 100.07}, "shifts": [{"from": "free SiH3(NiPr2)'s Si bonded to 3 H and N", "eV": {"r²SCAN": -1.54, "RPBE": -1.68, "PBEsol": -1.39}, "initial-state_part_in_r²SCAN_eV": 1.57, "final-state_part_in_r²SCAN_eV": -3.11}], "in_r²SCAN": {"bader_charge_without_and_with_the_hole_e": [2.01, 1.2], "species'_gain_of_bader_electrons_with_the_hole": 1.02, "correction_for_the_hole's_images_already_included_eV": -0.01}}, {"line": "N 1s", "atom": "N2", "which_is": "N in C6H16NSi, bonded to 2 C and Si", "atoms_like_it_with_itself": 1, "bond_lengths_ang": {"C": [1.46, 1.47], "Si": [1.72]}, "height_over_the_clean_face's_outermost_heavy_atom_ang": 3.3, "binding_energy_eV": {"r²SCAN": 397.85, "RPBE": 397.91, "PBEsol": 398.0}, "shifts": [{"from": "free SiH3(NiPr2)'s N bonded to 2 C and Si", "eV": {"r²SCAN": -0.93, "RPBE": -1.08, "PBEsol": -0.88}, "initial-state_part_in_r²SCAN_eV": 1.39, "final-state_part_in_r²SCAN_eV": -2.32}], "in_r²SCAN": {"bader_charge_without_and_with_the_hole_e": [-1.52, -1.34], "species'_gain_of_bader_electrons_with_the_hole": 0.65, "correction_for_the_hole's_images_already_included_eV": -0.11}}, {"line": "C 1s", "atom": "C3", "which_is": "C in C6H16NSi, bonded to H, N and 2 C", "atoms_like_it_with_itself": 2, "bond_lengths_ang": {"H": [1.09], "N": [1.47], "C": [1.53, 1.53]}, "height_over_the_clean_face's_outermost_heavy_atom_ang": 4.4, "doubt": "With a hole in every cell the work function is under 2 eV, so the species probably draws too many electrons. In one such test, putting the holes twice as far apart cut those by 30%, and the line by 0.11 eV. The hole draws much of an electron from the slab, although it lies over 4 Å above the surface. That state may be weak in a spectrum, whose main line would then lie higher.", "binding_energy_eV": {"r²SCAN": 286.05, "RPBE": 286.12, "PBEsol": 286.07}, "shifts": [{"from": "free SiH3(NiPr2)'s C bonded to H, N and 2 C", "eV": {"r²SCAN": -0.46, "RPBE": -0.55, "PBEsol": -0.43}, "initial-state_part_in_r²SCAN_eV": 1.02, "final-state_part_in_r²SCAN_eV": -1.48}], "in_r²SCAN": {"bader_charge_without_and_with_the_hole_e": [0.42, -0.69], "species'_gain_of_bader_electrons_with_the_hole": 0.56, "correction_for_the_hole's_images_already_included_eV": -0.29}}, {"line": "C 1s", "atom": "C4", "which_is": "C in C6H16NSi, bonded to 3 H and C", "atoms_like_it_with_itself": 4, "bond_lengths_ang": {"H": [1.09, 1.09, 1.09], "C": [1.53]}, "height_over_the_clean_face's_outermost_heavy_atom_ang": 5.3, "doubt": "With a hole in every cell the work function is under 2 eV, so the species probably draws too many electrons. In one such test, putting the holes twice as far apart cut those by 30%, and the line by 0.11 eV. The hole draws much of an electron from the slab, although it lies over 4 Å above the surface. That state may be weak in a spectrum, whose main line would then lie higher.", "binding_energy_eV": {"r²SCAN": 285.36, "RPBE": 285.35, "PBEsol": 285.29}, "shifts": [{"from": "free SiH3(NiPr2)'s C bonded to 3 H and C", "eV": {"r²SCAN": -0.09, "RPBE": -0.3, "PBEsol": -0.12}, "initial-state_part_in_r²SCAN_eV": 0.94, "final-state_part_in_r²SCAN_eV": -1.03}], "in_r²SCAN": {"bader_charge_without_and_with_the_hole_e": [0.08, -1.11], "species'_gain_of_bader_electrons_with_the_hole": 0.66, "range_of_the_like_atoms'_initial-state_shifts_from_this_one_eV": [-0.01, 0.04], "correction_for_the_hole's_images_already_included_eV": -0.21}}, {"line": "Cu 2p3/2", "atom": "Cu5", "which_is": "surface Cu bonded to H and 9 Cu, and to Si of the species", "atoms_like_it_with_itself": 1, "bond_lengths_ang": {"H": [1.68], "Cu": "2.51 to 2.59", "species Si": [2.36]}, "height_over_the_clean_face's_outermost_heavy_atom_ang": 0.1, "binding_energy_eV": {"r²SCAN": 933.13, "RPBE": 933.14, "PBEsol": 933.16}, "shifts": [{"from": "the substrate's own line", "eV": {"r²SCAN": 0.33, "RPBE": 0.33, "PBEsol": 0.35}, "initial-state_part_in_r²SCAN_eV": 0.44, "final-state_part_in_r²SCAN_eV": -0.11}], "in_r²SCAN": {"bader_charge_without_and_with_the_hole_e": [0.04, 0.55], "correction_for_the_hole's_images_already_included_eV": 0.0}}, {"line": "Cu 2p3/2", "atom": "Cu6", "which_is": "surface Cu bonded to H and 9 Cu", "atoms_like_it_with_itself": 3, "bond_lengths_ang": {"H": [1.76], "Cu": "2.50 to 2.54"}, "height_over_the_clean_face's_outermost_heavy_atom_ang": 0.0, "binding_energy_eV": {"r²SCAN": 932.69, "RPBE": 932.71, "PBEsol": 932.71}, "shifts": [{"from": "the substrate's own line", "eV": {"r²SCAN": -0.11, "RPBE": -0.1, "PBEsol": -0.1}, "initial-state_part_in_r²SCAN_eV": -0.19, "final-state_part_in_r²SCAN_eV": 0.08}], "in_r²SCAN": {"bader_charge_without_and_with_the_hole_e": [0.08, 0.57], "range_of_the_like_atoms'_initial-state_shifts_from_this_one_eV": [0.0, 0.12], "correction_for_the_hole's_images_already_included_eV": 0.0}}, {"line": "Cu 2p3/2", "atom": "Cu7", "which_is": "surface Cu bonded to 9 Cu, and to Si of the species", "atoms_like_it_with_itself": 1, "bond_lengths_ang": {"Cu": "2.50 to 2.59", "species Si": [2.57]}, "height_over_the_clean_face's_outermost_heavy_atom_ang": 0.0, "binding_energy_eV": {"r²SCAN": 932.74, "RPBE": 932.75, "PBEsol": 932.75}, "shifts": [{"from": "the substrate's own line", "eV": {"r²SCAN": -0.06, "RPBE": -0.06, "PBEsol": -0.06}, "initial-state_part_in_r²SCAN_eV": -0.14, "final-state_part_in_r²SCAN_eV": 0.08}], "in_r²SCAN": {"bader_charge_without_and_with_the_hole_e": [0.01, 0.5], "correction_for_the_hole's_images_already_included_eV": 0.0}}, {"line": "Cu 2p3/2", "atom": "Cu8", "which_is": "surface Cu bonded to 9 Cu, and to Si of the species", "atoms_like_it_with_itself": 1, "bond_lengths_ang": {"Cu": "2.49 to 2.56", "species Si": [2.33]}, "height_over_the_clean_face's_outermost_heavy_atom_ang": 0.0, "binding_energy_eV": {"r²SCAN": 933.06, "RPBE": 933.07, "PBEsol": 933.06}, "shifts": [{"from": "the substrate's own line", "eV": {"r²SCAN": 0.26, "RPBE": 0.26, "PBEsol": 0.25}, "initial-state_part_in_r²SCAN_eV": 0.34, "final-state_part_in_r²SCAN_eV": -0.08}], "in_r²SCAN": {"bader_charge_without_and_with_the_hole_e": [-0.13, 0.4], "correction_for_the_hole's_images_already_included_eV": 0.0}}], "agreement_of_the_functionals": {"shifts_whose_sign_they_agree_on": 5, "shifts_whose_sign_they_disagree_on": 0, "other_shifts_within_0.1_eV_of_zero_in_one_or_more": 3, "their_mean_span": "0.11 eV, or 22% of the shifts' mean size"}, "clean_face's_top_atoms'_binding_energies_in_r²SCAN_eV": ["Cu bonded to 9 Cu, 0.0 Å deep: 932.48", "Cu bonded to 12 Cu, 2.0 Å deep: 932.77"], "structure": {"about": "In Å, with z along the outward normal. The atoms with lines are numbered, and the rest of the species and the slab's nearest atoms follow.", "cell_ang": [[10.07, 0.0, 0.0], [-5.035, 8.721, 0.0], [0.0, 0.0, 23.0]], "atoms": ["Si1 0.00 0.00 0.00", "N2 -0.53 0.97 1.31", "C3 0.31 1.24 2.49", "C4 0.50 -0.01 3.35", "Cu5 -1.14 -0.89 -1.87", "Cu6 2.67 5.62 -1.90", "Cu7 1.45 -0.89 -1.93", "Cu8 0.19 1.29 -1.93", "H 1.12 -0.82 0.55", "H -1.18 -1.09 -0.19", "C -1.73 3.17 1.33", "C -1.83 1.65 1.25", "C -2.82 1.09 2.27", "C 1.64 1.86 2.10", "H -1.42 3.51 2.32", "H -1.00 3.54 0.60", "H -2.69 3.62 1.10", "H -2.25 1.41 0.25", "H -2.48 1.29 3.29", "H -2.92 0.01 2.15", "H -3.80 1.55 2.14", "H -0.24 1.97 3.10", "H 1.07 -0.77 2.81", "H -0.46 -0.44 3.63", "H 1.05 0.24 4.26", "H 1.48 2.77 1.51", "H 2.22 2.12 2.99", "H 2.24 1.17 1.50", "H 3.96 4.87 -0.98", "Cu -2.37 1.31 -1.96", "Cu 1.41 3.46 -1.97", "Cu 1.42 -2.35 -3.95", "Cu 1.45 6.35 -3.96", "Cu 3.94 -0.89 -1.95", "Cu 0.17 -0.18 -3.97", "Cu -1.08 2.00 -3.98", "Cu 2.69 -0.17 -3.99", "Cu 1.44 2.01 -3.99", "Cu 2.69 -3.07 -1.96", "Cu 2.69 1.29 -1.95", "Cu 0.16 5.64 -1.95", "Cu -3.65 -0.90 -1.96", "Cu 3.94 3.45 -1.91", "Cu -2.33 -0.18 -3.96", "Cu -1.09 3.48 -1.96", "Cu 2.70 4.19 -4.00", "Cu 3.95 6.38 -3.96", "Cu 5.21 5.62 -1.92", "Cu -3.60 3.46 -1.97", "Cu 5.20 1.28 -1.96", "Cu 0.18 4.18 -3.98", "Cu -1.08 6.37 -3.98"]}, "run_times": ["the ground state of a slab in VASP, in PBEsol and then RPBE and then r²SCAN (89 atoms): 2,590 s on 16 vCPUs (AMD EPYC).", "a core hole of a slab in VASP, in PBEsol and then RPBE and then r²SCAN, 8 runs (89 atoms): 1,456 to 2,944 s each on 16 vCPUs (AMD EPYC, Intel Xeon)."]}